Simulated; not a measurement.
{"material": "amorphous Si₀.₈Al₀.₂O₁.₆₃N₀.₁₈ on 4H-SiC", "family": "amorphous insulators on GaN and silicon carbide", "design": {"channel": "4H-SiC", "host": "Si", "guest": "Al", "share": 0.2, "nitrogen": 0.1}, "what": "one cell of amorphous Si₀.₈Al₀.₂O₁.₆₃N₀.₁₈", "formula": "Al8N8O68Si34", "method": "Quenched from the melt with the learned potential PET-MAD, which also gave the vibrations, and relaxed with its cell in r²SCAN (our DFT code). The gap with vibrations is from one snapshot, so its difference from the gap at rest is noisy. A gap is at Γ. It passes over one filled level for every 20 anions, and up to as many empty ones that are spread over fewer than ten atoms. The optical permittivity is from r²SCAN in VASP.", "check_against_measurements": {"summary": "Barriers for holes were compared with 18 photoemission values from three groups, mostly of simple oxides on GaN. A change of insulator within one group's values was 0.63 eV off, against 1.03 eV for predicting no change, but among the metal oxides alone it was hardly better than predicting no change. Barriers for electrons failed the same check (1.6 eV off, no better than no change), and oxynitrides, the interface's own dipole and the other properties are unchecked.", "properties": {"barrier for holes": {"bar": "missed, with an error in a change of 0.63 eV, where 0.5 was allowed and predicting no change gives 1.03", "least_change_taken_as_resolved": "0.65 eV"}}, "failed": {"barrier for electrons": "an error in a change of 1.63 eV, against a bar of 0.50 and 1.60 for predicting no change"}}, "known_limit": "Against 12 measured cases on GaN and SiC, ten of this method's conduction edges were within about 0.8 eV, as often high as low. MgO's was about 3 eV too low, and that of an oxide of Al and Ti 1.5 eV too high. So a change in the barrier for electrons between insulators was no better than predicting none.", "caveats": ["By our own rule, a cell is partly crystallised if its cations' strongest Bragg peak is over half a perfect crystal's. Glassy ones have 0.15 to 0.4 of it, and some lie between.", "The hybrid's gaps of these glasses can miss those of real films by about 2 eV either way. Silica's is 9.9 eV against a measured 8.9 (Afanas'ev and Stesmans, 2000), and MgO's barriers on GaN are 2.3 eV for holes and 0.1 for electrons, against a measured 1.2 and 2.8 (Supardan and colleagues, 2019)."], "quench_ps": 13.8, "partly_crystallised": false, "density_g_cm3": 2.361, "optical_permittivity_zz": 2.336, "gap_ev": {"r2scan": 5.229, "hse06": 6.255, "dielectric_dependent_pbe0": 8.757, "dielectric_dependent_pbe0_with_vibrations": 8.346}, "cations": {"Al": {"anions_around": 4.125, "median_bond_angstrom": 1.788}, "Si": {"anions_around": 3.971, "median_bond_angstrom": 1.629}}, "largest_force_left_ev_angstrom": 0.02, "structure_from_learned_potential": {"lattice_angstrom": [[11.849, 0.0, 0.0], [0.0, 11.849, 0.0], [0.0, 0.0, 11.849]], "sites_fractional": [["O", 0.5394, 0.8741, 0.383], ["O", 0.117, 0.2646, 0.4135], ["O", 0.3781, 0.9346, 0.5765], ["O", 0.4665, 0.3398, 0.5191], ["Si", 0.0399, 0.0505, 0.7153], ["Si", 0.8687, 0.2298, 0.0913], ["Al", 0.5925, 0.4641, 0.7232], ["Si", 0.0238, 0.6063, 0.0421], ["O", 0.5812, 0.1729, 0.0395], ["O", 0.7292, 0.4666, 0.6851], ["O", 0.1158, 0.2752, 0.9858], ["Si", 0.6437, 0.7012, 0.0936], ["O", 0.7189, 0.0733, 0.3392], ["O", 0.789, 0.2183, 0.9766], ["Al", 0.122, 0.5728, 0.3556], ["Si", 0.5824, 0.5389, 0.9902], ["Al", 0.4375, 0.9944, 0.7017], ["O", 0.1088, 0.8595, 0.3141], ["O", 0.4107, 0.0366, 0.271], ["Si", 0.9892, 0.2401, 0.7137], ["O", 0.3357, 0.8564, 0.1715], ["Si", 0.0817, 0.3569, 0.0927], ["O", 0.2512, 0.6288, 0.9278], ["Si", 0.4756, 0.6737, 0.627], ["O", 0.6092, 0.7143, 0.2252], ["O", 0.7238, 0.8014, 0.0466], ["Si", 0.3943, 0.3973, 0.0691], ["O", 0.3638, 0.7083, 0.561], ["O", 0.4571, 0.1475, 0.6817], ["O", 0.7801, 0.2215, 0.1923], ["O", 0.6881, 0.5685, 0.0717], ["O", 0.9093, 0.5814, 0.1111], ["O", 0.6847, 0.0046, 0.9516], ["Si", 0.206, 0.3203, 0.325], ["O", 0.4408, 0.536, 0.3984], ["O", 0.0176, 0.5076, 0.2808], ["N", 0.0293, 0.6527, 0.8998], ["O", 0.5146, 0.3493, 0.7541], ["O", 0.521, 0.4239, 0.0184], ["Si", 0.0645, 0.1513, 0.9579], ["Si", 0.4276, 0.9558, 0.1577], ["Si", 0.7666, 0.4194, 0.411], ["O", 0.3915, 0.2632, 0.1005], ["Si", 0.2244, 0.9692, 0.8586], ["N", 0.9395, 0.3541, 0.1236], ["O", 0.1559, 0.989, 0.7403], ["O", 0.455, 0.6887, 0.763], ["O", 0.7502, 0.8653, 0.3027], ["Si", 0.0885, 0.7095, 0.5888], ["N", 0.0066, 0.1519, 0.8217], ["Si", 0.8556, 0.4542, 0.6457], ["Si", 0.6503, 0.8361, 0.6762], ["Si", 0.0549, 0.5722, 0.7815], ["O", 0.0825, 0.6327, 0.4797], ["O", 0.1741, 0.8167, 0.5714], ["O", 0.3278, 0.2631, 0.3327], ["O", 0.5736, 0.9434, 0.6991], ["O", 0.6337, 0.1758, 0.8229], ["Si", 0.6168, 0.8448, 0.2777], ["Al", 0.336, 0.5385, 0.2986], ["O", 0.7569, 0.2843, 0.4029], ["Si", 0.0342, 0.956, 0.3768], ["O", 0.8018, 0.4688, 0.2874], ["Si", 0.9049, 0.8706, 0.6016], ["O", 0.8974, 0.3307, 0.6968], ["O", 0.3706, 0.4796, 0.1712], ["O", 0.5095, 0.5364, 0.6111], ["O", 0.5995, 0.5497, 0.8485], ["O", 0.3995, 0.0418, 0.0533], ["Si", 0.6791, 0.1425, 0.9484], ["O", 0.2393, 0.6562, 0.2956], ["N", 0.5344, 0.6799, 0.993], ["N", 0.0425, 0.1591, 0.6131], ["Si", 0.5122, 0.4605, 0.4816], ["Si", 0.2063, 0.4974, 0.9375], ["O", 0.3131, 0.4175, 0.9604], ["O", 0.1342, 0.4642, 0.8219], ["Al", 0.4314, 0.9682, 0.4136], ["O", 0.9692, 0.1381, 0.0559], ["O", 0.6585, 0.7681, 0.7998], ["N", 0.1124, 0.49, 0.0477], ["O", 0.957, 0.9027, 0.4824], ["O", 0.6439, 0.467, 0.449], ["Si", 0.6889, 0.9342, 0.07], ["Al", 0.2399, 0.8085, 0.2759], ["Si", 0.4463, 0.1653, 0.0215], ["Al", 0.4452, 0.1782, 0.316], ["Si", 0.7037, 0.2035, 0.3043], ["Si", 0.1525, 0.7247, 0.9469], ["O", 0.26, 0.1865, 0.5624], ["O", 0.7701, 0.8581, 0.6179], ["O", 0.1042, 0.7172, 0.0784], ["Si", 0.5587, 0.6928, 0.8527], ["Si", 0.3019, 0.8279, 0.5318], ["O", 0.9441, 0.5341, 0.7105], ["O", 0.129, 0.0403, 0.442], ["Si", 0.1411, 0.1619, 0.5021], ["O", 0.3169, 0.8607, 0.3995], ["N", 0.5696, 0.9206, 0.1551], ["O", 0.4213, 0.1969, 0.8909], ["O", 0.7863, 0.9985, 0.1381], ["O", 0.1656, 0.058, 0.9486], ["Al", 0.4031, 0.21, 0.5502], ["O", 0.5737, 0.2358, 0.2822], ["O", 0.9378, 0.9658, 0.6962], ["O", 0.8592, 0.4535, 0.5091], ["O", 0.1371, 0.6411, 0.697], ["Si", 0.8112, 0.989, 0.2756], ["O", 0.193, 0.8448, 0.905], ["O", 0.3536, 0.9753, 0.8205], ["Si", 0.509, 0.2207, 0.789], ["Si", 0.9107, 0.4758, 0.2043], ["O", 0.5855, 0.7447, 0.5939], ["O", 0.4571, 0.1118, 0.4538], ["O", 0.2223, 0.4551, 0.3597], ["O", 0.1584, 0.315, 0.1976], ["O", 0.9662, 0.753, 0.6333], ["N", 0.943, 0.0236, 0.2973]]}, "structure_after_r2scan": {"lattice_angstrom": [[11.727, -0.202, 0.158], [-0.202, 11.948, -0.164], [0.158, -0.164, 11.906]], "sites_fractional": [["O", 0.5408, 0.8806, 0.3823], ["O", 0.1167, 0.2581, 0.4115], ["O", 0.3773, 0.9301, 0.5774], ["O", 0.4643, 0.3378, 0.5212], ["Si", 0.0452, 0.0449, 0.7131], ["Si", 0.868, 0.233, 0.0896], ["Al", 0.5867, 0.4604, 0.7205], ["Si", 0.0285, 0.6066, 0.0521], ["O", 0.5756, 0.1824, 0.0397], ["O", 0.7265, 0.4462, 0.6899], ["O", 0.1191, 0.2805, 0.9816], ["Si", 0.6395, 0.711, 0.0857], ["O", 0.7285, 0.074, 0.3387], ["O", 0.7882, 0.2255, 0.9765], ["Al", 0.1282, 0.5644, 0.3603], ["Si", 0.5847, 0.5455, 0.9818], ["Al", 0.4376, 0.9926, 0.7014], ["O", 0.109, 0.8466, 0.3186], ["O", 0.406, 0.0333, 0.278], ["Si", 0.9872, 0.2296, 0.707], ["O", 0.3345, 0.8549, 0.171], ["Si", 0.0858, 0.36, 0.0922], ["O", 0.254, 0.6393, 0.9285], ["Si", 0.4703, 0.6704, 0.6275], ["O", 0.6002, 0.7233, 0.2165], ["O", 0.7198, 0.8128, 0.0389], ["Si", 0.3972, 0.4043, 0.0621], ["O", 0.3599, 0.703, 0.5616], ["O", 0.4547, 0.1448, 0.6839], ["O", 0.7794, 0.2234, 0.1927], ["O", 0.6903, 0.5827, 0.061], ["O", 0.9129, 0.5805, 0.1231], ["O", 0.6808, 0.0144, 0.9525], ["Si", 0.2063, 0.3148, 0.321], ["O", 0.4447, 0.5298, 0.3991], ["O", 0.0218, 0.5032, 0.2845], ["N", 0.0291, 0.6506, 0.9121], ["O", 0.5048, 0.3475, 0.7571], ["O", 0.5275, 0.4275, 0.0105], ["Si", 0.0654, 0.1565, 0.9528], ["Si", 0.4246, 0.9591, 0.1601], ["Si", 0.7692, 0.4181, 0.4171], ["O", 0.3838, 0.2731, 0.0932], ["Si", 0.2236, 0.9711, 0.8587], ["N", 0.9414, 0.3565, 0.1235], ["O", 0.1633, 0.991, 0.7386], ["O", 0.4471, 0.6873, 0.7629], ["O", 0.7502, 0.8687, 0.2907], ["Si", 0.0846, 0.7031, 0.5915], ["N", 0.0103, 0.1512, 0.8168], ["Si", 0.856, 0.4467, 0.6505], ["Si", 0.6475, 0.838, 0.6743], ["Si", 0.0517, 0.5729, 0.7906], ["O", 0.0909, 0.616, 0.4894], ["O", 0.1711, 0.8118, 0.5727], ["O", 0.3273, 0.2581, 0.3248], ["O", 0.5743, 0.9459, 0.6962], ["O", 0.6309, 0.1819, 0.8243], ["Si", 0.6146, 0.8523, 0.2724], ["Al", 0.3425, 0.536, 0.2986], ["O", 0.7586, 0.2839, 0.4068], ["Si", 0.0378, 0.9507, 0.3723], ["O", 0.8029, 0.4669, 0.294], ["Si", 0.9065, 0.8662, 0.5994], ["O", 0.9059, 0.3251, 0.6868], ["O", 0.3784, 0.4862, 0.167], ["O", 0.5062, 0.5349, 0.6125], ["O", 0.597, 0.5555, 0.8398], ["O", 0.3942, 0.0472, 0.0625], ["Si", 0.6748, 0.1505, 0.9483], ["O", 0.2453, 0.65, 0.2991], ["N", 0.5303, 0.6811, 0.989], ["N", 0.0404, 0.1456, 0.6075], ["Si", 0.5114, 0.4578, 0.4831], ["Si", 0.2112, 0.5065, 0.9373], ["O", 0.3194, 0.4304, 0.955], ["O", 0.1376, 0.4724, 0.8236], ["Al", 0.4285, 0.9667, 0.4164], ["O", 0.9668, 0.1433, 0.0501], ["O", 0.6518, 0.7744, 0.7969], ["N", 0.1185, 0.4937, 0.051], ["O", 0.9602, 0.9078, 0.4843], ["O", 0.6461, 0.4655, 0.4558], ["Si", 0.6887, 0.9443, 0.0677], ["Al", 0.2407, 0.8004, 0.2763], ["Si", 0.4395, 0.1695, 0.0238], ["Al", 0.443, 0.1738, 0.3242], ["Si", 0.7067, 0.2007, 0.3074], ["Si", 0.1527, 0.7296, 0.9527], ["O", 0.2566, 0.1898, 0.5623], ["O", 0.7696, 0.8588, 0.6153], ["O", 0.1103, 0.7197, 0.0864], ["Si", 0.5522, 0.6948, 0.8493], ["Si", 0.3013, 0.8209, 0.5319], ["O", 0.9388, 0.5291, 0.7235], ["O", 0.1393, 0.0364, 0.4324], ["Si", 0.1416, 0.1567, 0.4964], ["O", 0.3184, 0.8517, 0.4006], ["N", 0.5681, 0.9297, 0.1553], ["O", 0.4153, 0.191, 0.8929], ["O", 0.7907, 0.0058, 0.134], ["O", 0.1653, 0.0644, 0.9449], ["Al", 0.4021, 0.2086, 0.5582], ["O", 0.5753, 0.2279, 0.2893], ["O", 0.9454, 0.9519, 0.7024], ["O", 0.8612, 0.4549, 0.5146], ["O", 0.1277, 0.6494, 0.7055], ["Si", 0.8199, 0.9906, 0.2693], ["O", 0.1835, 0.8505, 0.9076], ["O", 0.3561, 0.9711, 0.8233], ["Si", 0.5048, 0.2205, 0.7917], ["Si", 0.9133, 0.4742, 0.2097], ["O", 0.5814, 0.7442, 0.593], ["O", 0.4525, 0.1107, 0.4592], ["O", 0.2265, 0.4492, 0.3577], ["O", 0.1576, 0.3143, 0.1951], ["O", 0.9566, 0.7442, 0.6197], ["N", 0.9539, 0.0142, 0.2905]]}, "run_times": ["r²SCAN and HSE06 on the channel's crystal in our DFT code (8 atoms): 8 s on 16 vCPUs (Intel Xeon).", "melt, quench and vibrations of the glass with PET-MAD, 6 runs (118 atoms): 1,769 to 3,896 s each on 4 vCPUs (AMD EPYC).", "r²SCAN relaxation of the glass in our DFT code, 6 runs (118 atoms): 90 to 330 s each on 16 vCPUs (AMD EPYC, Intel Xeon).", "levels of the glass in our DFT code, once with HSE06 and twice with dielectric-dependent PBE0, 6 runs (118 atoms): 316 to 517 s each on 16 vCPUs (AMD EPYC, Intel Xeon).", "melt and quench of the insulator on the channel with PET-MAD, 10 runs (292 atoms): 755 to 5,074 s each on 16 vCPUs (AMD EPYC, Intel Xeon).", "r²SCAN relaxation of the stack in our DFT code, 10 runs (388 atoms): 154 to 394 s each on 16 vCPUs (AMD EPYC, Intel Xeon)."]}